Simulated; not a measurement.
{"formula": "Ti4MnRh", "space_group": "P4/mmm", "property": "electric field gradients and quadrupole couplings", "method": {"name": "r²SCAN", "program": "dft", "known_error": "In our tests on 74 crystals, none a known magnet or with a U, 83 quadrupole couplings lay typically 10% from the measured ones, but small ones can be far off, and in four salts with nearly degenerate d orbitals Fe's Mössbauer splittings were mostly 1.6 to 3 times too large."}, "notes": ["The gradients are for atoms at rest. Vzz is the tensor's principal value of largest size. A coupling is the size of eQVzz/h, for the isotope's tabulated quadrupole moment Q (Stone, IAEA, INDC(NDS)-0833, 2021). A site's number counts its element's sites in the structure's order.", "The gradients are those of the magnetic state, whose order, uneven filling of the orbitals or slight distortion can give a site a gradient or an asymmetry that the structure's symmetry forbids. Where it makes a site's atoms differ, the largest is given. An NQR line leaves out the hyperfine field of that order, which would split it.", "The remaining notes are on the crystal's structure and ground state.", "r²SCAN can give a metal moments that are too large, or that the real one lacks, and can choose the wrong order."], "caution": "Some of these results are doubtful; see the notes after them.", "values": {"sites": {"Ti1": {"Vzz_1e21_V_per_m2": -0.04, "asymmetry": 0.0, "isotope": "49Ti", "quadrupole_coupling_size_MHz": 0.246, "highest_NQR_line_MHz": 0.053}, "Ti2": {"Vzz_1e21_V_per_m2": 2.26, "asymmetry": 0.0, "isotope": "49Ti", "quadrupole_coupling_size_MHz": 13.5, "highest_NQR_line_MHz": 2.89}, "Mn": {"Vzz_1e21_V_per_m2": 1.39, "asymmetry": 0.0, "Vzz_axis": "along c", "isotope": "55Mn", "quadrupole_coupling_size_MHz": 11.1, "highest_NQR_line_MHz": 3.32}, "Rh": {"Vzz_1e21_V_per_m2": -1.39, "asymmetry": 0.0}}}, "structure": {"cell": {"a": 3.06, "c": 9.623}, "sites": [["Ti", "2g", 0, 0, 0.337], ["Ti", "2h", 0.5, 0.5, 0.1518], ["Mn", "1a", 0, 0, 0], ["Rh", "1d", 0.5, 0.5, 0.5]], "relaxed_in": "r²SCAN", "starting_structure": "a calculated one from the Open Quantum Materials Database"}, "ground_state": {"method": "r²SCAN", "program": "dft", "energy_above_hull_meV_per_atom": 59, "magnetic_order": "antiferromagnetic"}, "notes_on_the_results": {"notes": ["By Löwdin's projections, Mn's d orbitals hold 5.95 electrons, and dxy + dx²−y² − (dxz + dyz)/2 − dz² is +0.09, with z along the axis of Vzz. These counts move charge from anions to cations, so they compare only between sites with like neighbours, and to about 0.03 electron. A positive imbalance makes Vzz more positive, but uneven p orbitals, which aren't counted, often outweigh it.", "At Ti1, Ti2 and Rh, a coarser mesh of k-points may change the gradient by up to a quarter, or by 0.04 × 10²¹ V/m² where it is small."]}, "run_times": {"this_property": ["r²SCAN single point with electric field gradients, 2 runs (12 atoms, spin-polarised): 44 s (512 k-points) and 69 s (1,024 k-points) on 16 vCPUs (AMD EPYC).", "r²SCAN single point (12 atoms, 512 k-points, spin-polarised): 51 s on 16 vCPUs (AMD EPYC).", "Together these used 44 vCPU-minutes."]}}